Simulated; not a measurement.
{"material": "amorphous Si₅₁La₃₀Zr₁₉ oxynitride with 35% N", "nominal_atomic_percent": {"La": 11.65, "N": 21.4, "O": 39.75, "Si": 19.81, "Zr": 7.38}, "how_its_cells_were_made": "The learned potential PET-MAD-S 1.6 cooled 6 melts of about 102 atoms (starting temperature 3800 to 4300 K) at 83 to 95 K/ps, with its pressure corrected to DFT's, to 45% of their starting temperature, and then to 300 K in a few ps. VASP, in r²SCAN+rVV10 without spin, then relaxed each glass's atoms and volume at 0 K. Springs kept the hot anions from pairing. So fast a quench leaves more disorder than a real glass has, and the composition may really crystallise or unmix.", "cell": "Number 5 of 6. One cell's values scatter about the glass's.", "atoms_in_the_cell": {"La": 12, "N": 22, "O": 41, "Si": 20, "Zr": 8}, "structure": {"method": "A learned potential's quench, last relaxed in r²SCAN+rVV10 by our DFT code.", "cubic_cell_side_angstrom": 11.203, "positions_angstrom": {"La": [[7.56, 6.14, 9.59], [10.35, 2.69, 4.33], [10.29, 8.54, 10.9], [6.31, 1.32, 3.63], [8.01, 1.33, 10.66], [6.02, 5.51, 5.28], [11.02, 0.56, 8.07], [6.35, 7.49, 1.52], [2.55, 3.85, 1.68], [2.96, 8.07, 1.9], [2.96, 10.53, 9.73], [2.66, 9.78, 5.69]], "N": [[5.08, 8.53, 10.48], [4.11, 7.65, 4.99], [9.88, 5.67, 0.3], [8.79, 6.93, 6.07], [6.12, 2.26, 9.41], [3.22, 3.45, 8.49], [10.93, 0.7, 2.95], [1.94, 1.21, 1.5], [6.62, 5.33, 0.54], [6.78, 10.43, 9.21], [4.41, 3.59, 0.19], [8.21, 11.04, 3.2], [5.26, 3.74, 7.11], [6.88, 8.23, 5.04], [9.63, 0.54, 5.38], [4.24, 0.86, 10.98], [10.29, 9.22, 4.03], [6.78, 1.31, 6.22], [1.55, 2.66, 3.76], [1.58, 4.56, 5.89], [7.85, 10.03, 6.84], [4.98, 5.61, 9.51]], "O": [[6.71, 3.71, 3.8], [1.34, 9.93, 7.76], [4.07, 6.1, 1.0], [6.84, 10.36, 0.77], [7.5, 6.19, 3.2], [10.18, 4.49, 6.28], [10.33, 2.11, 10.83], [3.21, 10.11, 1.06], [1.51, 7.73, 3.96], [1.59, 1.52, 9.28], [7.71, 4.78, 7.09], [10.34, 6.83, 2.98], [9.69, 4.32, 2.62], [0.28, 2.29, 6.47], [11.14, 7.92, 8.94], [0.61, 8.58, 1.68], [4.25, 9.52, 7.75], [8.34, 8.6, 2.1], [3.34, 2.41, 5.75], [2.53, 8.04, 9.18], [7.7, 8.31, 10.77], [8.74, 1.34, 7.79], [3.47, 4.69, 4.23], [7.49, 2.38, 1.49], [0.95, 5.41, 1.94], [9.42, 10.69, 0.79], [0.66, 10.47, 10.63], [3.78, 6.0, 7.24], [5.14, 8.9, 2.95], [6.25, 7.39, 7.45], [4.15, 0.96, 7.65], [2.11, 11.06, 4.01], [0.53, 3.87, 8.45], [1.55, 7.64, 6.71], [5.09, 10.24, 5.29], [9.69, 5.65, 8.54], [8.36, 8.18, 8.3], [9.49, 10.39, 9.27], [4.4, 1.04, 2.52], [8.48, 3.56, 9.52], [1.34, 3.82, 10.72]], "Si": [[1.8, 3.11, 9.35], [5.35, 8.76, 4.56], [0.13, 8.21, 3.19], [10.55, 5.54, 1.87], [1.43, 1.05, 3.16], [9.17, 5.57, 7.0], [8.29, 0.49, 6.38], [8.21, 9.79, 8.52], [2.49, 3.52, 4.89], [4.33, 4.76, 8.18], [0.41, 3.85, 6.81], [5.0, 5.14, 11.2], [3.53, 0.5, 1.29], [4.88, 2.29, 10.51], [6.48, 9.45, 10.56], [1.25, 8.3, 8.17], [7.6, 8.1, 6.7], [9.8, 10.89, 3.9], [4.02, 2.53, 7.22], [8.19, 10.19, 1.77]], "Zr": [[7.17, 2.88, 7.81], [10.3, 4.22, 10.12], [2.56, 6.43, 5.43], [7.62, 4.28, 2.08], [5.71, 10.88, 7.25], [8.64, 7.71, 4.07], [4.51, 7.68, 8.69], [0.05, 0.64, 0.68]]}}, "density": {"method": "The volume that VASP's r²SCAN+rVV10 gave after the learned potential's quench.", "known_error": "It was 4% from the measured density (root mean square) in 45 oxide glasses and dense films.", "g_per_cm3": 4.63}, "thermal_conductivity": {"method": "Calculated by the harmonic theory of Allen and Feldman, in r²SCAN+rVV10 without spin, by our plane-wave PAW DFT code. That relaxed the cell's atoms again at its volume, to 0.003 eV/Å, and found its force constants by perturbation theory, at 500 eV and Γ. They were interpolated to 4×4×4 wavevectors, with the long-ranged forces of the Born charges. A mode's diffusivity sums its couplings to the others by the heat flux, and we gave that sum's delta function a Gaussian's standard deviation of 1.2 meV, which is four spacings of the lower half of the modes. The modes have Bose–Einstein statistics, and the structure is frozen at every temperature. Anharmonicity, the long free paths of sound waves, any electrons' heat and a film's interfaces are left out.", "known_error": "It usually reads low, and it failed its check on films. For about 55 bulk oxide glasses at room temperature, it gave a median 0.8 of the measured value, and 0.65 to 1.1 for eight in ten. About a quarter of those were measured as diffusivities, which we multiplied by our own heat capacities. For 19 oxide and nitride films the median was 0.8 too, but that range was 0.5 to 1.6, and it predicted the changes between one laboratory's films no better than assuming none. In–Zn and In–Ga–Zn oxides read 0.45 to 0.75, and no oxide of Hf or Zr could be checked. Other temperatures are nearly unchecked, and the cold values can be much lower still, as Si₃N₄'s was at 100 K.", "at_300_k_w_per_m_k": 0.7, "along_x_y_and_z_at_300_k_w_per_m_k": [0.717, 0.686, 0.696], "by_temperature_w_per_m_k": {"100 K": 0.35, "150 K": 0.483, "200 K": 0.579, "250 K": 0.649, "300 K": 0.7, "400 K": 0.767, "500 K": 0.807, "600 K": 0.831}}, "dielectric_response": {"method": "Perturbation theory in r²SCAN+rVV10 by our DFT code, on a shifted 2×2×2 mesh, with the ions' part from the harmonic modes at Γ. One soft mode can dominate that part in a cell.", "known_error": "These weren't themselves checked against measurements. In 356 oxide cells both constants were a median 2% above those of a method in VASP, whose static constant erred by about 25% against measured oxides. That one was 1.6 to 1.8 times too high for five of nine films with much La or Zr, and only 0.4 to 0.6 of the four highest measured constants, those of Nb₂O₅, SrTa₂O₆, LaLuO₃ and a bismuth borate.", "electronic_dielectric_constant": 4.12, "static_dielectric_constant": 18.2, "mean_born_charges_e": {"La": 4.11, "N": -2.66, "O": -2.3, "Si": 3.29, "Zr": 4.72}}, "run_times": ["r²SCAN+rVV10 relaxation, perturbation theory with a field and Allen–Feldman sums in our DFT code (103 atoms): 607 s on 16 vCPUs (AMD EPYC)."]}